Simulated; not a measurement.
{"formula": "FeNi6Cu", "space_group": "P4/mmm", "property": "Bader charges", "method": {"name": "r²SCAN, with Bader's analysis of the density", "program": "our DFT code", "known_error": "In our tests on over 100 crystals, our DFT code's and VASP's mean charges of an element differed by 0.01 e in the median, and by about 0.3 e at most, in perchlorates, where our DFT code's match a calculation with all the electrons."}, "notes": ["Sites are numbered by element in the order of the structure's list, and are given only where an element's atoms differ by 0.05 e or more.", "A Bader charge is not an oxidation state: in a salt it's usually smaller, and in an alloy it also counts how the atoms share the space.", "Our own script averages the atoms' charges, and gives any maximum of the density on a bond between two like atoms of a non-metal or metalloid to those atoms.", "Electrons between the atoms, as in an electride, count as an atom's unless the density has a maximum there.", "The remaining notes are on the crystal's structure and ground state.", "r²SCAN puts the magnetic metals Cr, Fe and Co too low in energy beside many of their compounds, so one that has been made can seem unstable, most of all where that element is among its competing phases.", "r²SCAN can give a metal moments that are too large, or that the real one lacks, and can choose the wrong order."], "values": {"mean_charges_e": {"Fe": 0.53, "Ni": -0.09, "Cu": 0.03}, "charges_of_unlike_sites_e": {"Ni1": -0.15, "Ni2": -0.03, "Ni3": -0.09}, "mean_basin_volumes_Å3": {"Fe": 9.9, "Ni": 10.9, "Cu": 10.6}}, "structure": {"cell": {"a": 3.507, "c": 6.996}, "sites": [["Fe", "1a", 0, 0, 0], ["Ni", "1c", 0.5, 0.5, 0], ["Ni", "1d", 0.5, 0.5, 0.5], ["Ni", "4i", 0, 0.5, 0.248], ["Cu", "1b", 0, 0, 0.5]], "relaxed_in": "r²SCAN", "starting_structure": "a calculated one from the Alexandria database"}, "ground_state": {"method": "r²SCAN", "program": "our DFT code", "energy_above_hull_meV_per_atom": 24, "magnetic_order": "ferromagnetic"}, "run_times": {"this_property": ["Our DFT code, r²SCAN single point with Bader charges (8 atoms, 980 k-points, spin-polarised): 2.1 min on 4 vCPUs (AMD EPYC)."]}}